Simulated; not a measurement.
{"formula": "C10H20N4O4S", "space_group": "P-1", "property": "spin–orbit splittings at the band edges", "method": {"name": "r²SCAN with spin–orbit coupling", "program": "dft", "known_error": "In our tests on 11 semiconductors with no atom heavier than tellurium, r²SCAN's split-off energies were typically 5% under the measured ones (in Carrier and Wei, arXiv:cond-mat/0403409), while its gaps are usually too narrow, and its spin splittings have had only one test against measurement (Sakano et al., arXiv:1205.3005)."}, "notes": ["The bands, and so the gap, were made self-consistent with spin–orbit coupling, with no atom moved.", "The crystal has an inversion, which with time reversal keeps every level twofold, so no band's spins are split.", "Coordinates of k are in the reciprocal axes of the conventional cell.", "The remaining notes are on the crystal's structure and ground state.", "The gap in r²SCAN+rVV10 is typically 20 to 30% too narrow, by our tests."], "structure": {"cell": {"a": 3.865, "b": 11.713, "c": 15.387, "alpha": 70.17, "beta": 88.13, "gamma": 91.72}, "sites": [["C", "2i", 0.0109, 0.3079, 0.5562], ["C", "2i", 0.1812, 0.3167, 0.4642], ["C", "2i", 0.217, 0.9475, 0.8947], ["C", "2i", 0.276, 0.197, 0.4537], ["C", "2i", 0.2789, 0.9739, 0.7923], ["C", "2i", 0.3244, 0.3934, 0.917], ["C", "2i", 0.3936, 0.2168, 0.3541], ["C", "2i", 0.4181, 0.6815, 0.2031], ["C", "2i", 0.4131, 0.8674, 0.7683], ["C", "2i", 0.5053, 0.1038, 0.3347], ["H", "1a", 0, 0, 0], ["H", "1g", 0, 0.5, 0.5], ["H", "2i", 0.008, 0.3653, 0.41], ["H", "2i", 0.0519, 0.1327, 0.4744], ["H", "2i", 0.0394, 0.0053, 0.7577], ["H", "2i", 0.1583, 0.7703, 0.2769], ["H", "2i", 0.1436, 0.8369, 0.1562], ["H", "2i", 0.1835, 0.257, 0.3086], ["H", "2i", 0.2043, 0.4128, 0.0407], ["H", "2i", 0.2243, 0.7903, 0.7933], ["H", "2i", 0.3019, 0.0312, 0.3589], ["H", "2i", 0.2673, 0.9325, 0.626], ["H", "2i", 0.411, 0.378, 0.4535], ["H", "2i", 0.3525, 0.1639, 0.1941], ["H", "2i", 0.357, 0.4754, 0.734], ["H", "2i", 0.4471, 0.2858, 0.0461], ["H", "2i", 0.3864, 0.5846, 0.3388], ["H", "2i", 0.478, 0.1561, 0.5013], ["H", "2i", 0.3922, 0.7145, 0.6672], ["H", "2i", 0.4353, 0.7649, 0.0645], ["H", "2i", 0.4597, 0.0531, 0.7663], ["O", "2i", 0.039, 0.7901, 0.3807], ["O", "2i", 0.0639, 0.0302, 0.9179], ["O", "2i", 0.0825, 0.59, 0.4354], ["O", "2i", 0.31, 0.852, 0.9522], ["N", "2i", 0.2281, 0.769, 0.2118], ["N", "2i", 0.3292, 0.3625, 0.0082], ["N", "2i", 0.5048, 0.5918, 0.2768], ["N", "2i", 0.4773, 0.3095, 0.8847], ["S", "2i", 0.1439, 0.5212, 0.8508]], "relaxed_in": "r²SCAN+rVV10", "starting_structure": "a measured one from the Crystallography Open Database"}, "values": {"r²SCAN_gap_without_the_coupling_eV": 3.76, "r²SCAN_gap_with_the_coupling_eV": 3.75, "valence_top_at": "zone-boundary point k = (0, 0.5, 0)", "conduction_bottom_at": "near k = (0.06, 0.46, 0.46)", "valence_spin_splitting_meV": 0, "valence_spin_splitting_coefficient_α_eV_Å": 0, "conduction_spin_splitting_meV": 0, "conduction_spin_splitting_coefficient_α_eV_Å": 0}, "ground_state": {"method": "r²SCAN+rVV10", "program": "dft", "energy_above_hull_meV_per_atom": 96, "magnetic_order": "none"}, "notes_on_the_results": {"notes": ["Without the coupling, neither edge is a threefold level that lies clear of the other bands, so no split-off energy is given.", "The remaining notes are on the crystal's structure and ground state.", "Its volume ends 6% smaller than in the measured structure from which it began. The calculation leaves out thermal and zero-point expansion."]}, "run_times": {"this_property": ["r²SCAN single point, 2 runs (78 atoms): 12 s (20 k-points) and 21 s (60 k-points) on 16 vCPUs (AMD EPYC).", "r²SCAN single point with band energies, 2 runs (78 atoms, 20 k-points): 22 s (bands at 45 k-points) and 38 s (bands at 105 k-points) on 16 vCPUs (AMD EPYC).", "r²SCAN+SOC single point with band energies (78 atoms, 20 k-points, with a search for the band edges over many further k-points): 75 s on 16 vCPUs (AMD EPYC).", "Together these used 45 vCPU-minutes."]}}